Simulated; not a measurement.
{"fragment": "Ru(chd)(CO)3", "formula": "RuC9H8O3", "covered_by": "NH*, 6 in the cell, or 3.8 a nm²", "abbreviations": {"chd": "1,3-cyclohexadiene, C6H8"}, "face": "Ru(0001)", "about": "Part of a network of reactions for the thermal atomic layer deposition of Ru on itself. The slab was cut from the crystal at rev-vdW-DF2's lattice (a = 2.711, c = 4.276 Å), and is 6.4 Å thick, with its lowest 50% of atoms held. In rev-vdW-DF2's tests of this slab with Cl, CO and an adatom, a finer k-mesh than the energies' moved an energy of adsorption by up to 0.01 eV (0.5%), a wider cell (where the site was the same) by 0.01 eV (0.6%), and more held layers by 0.07 eV (3.3%), where the percentages are of those energies' mean size.", "method": "Plane-wave PAW DFT in our DFT code. rev-vdW-DF2 made the structures and vibrations, from starts that learned potentials proposed, and r²SCAN+rVV10, optB88-vdW and RPBE are single points on those structures. optB88-vdW is close kin to rev-vdW-DF2, so their agreement shows little. RPBE has no dispersion, so it binds large fragments too weakly, to the slab and to each other. A star marks what is adsorbed. Energies are electronic, with no zero-point energy unless they say so. PET-MAD ran with D3 dispersion. The slab is Ru100, with its lowest 50 atoms held, in a cell of 1.59 nm² by 27.5 Å, with a dipole correction. Its k-mesh is 2×2 shifted for structures and 3×3 shifted for energies, which are extrapolated from a Gaussian smearing of 0.2 eV. Each energy had a search for lower electronic states. rev-vdW-DF2's also tested for a magnet, and the other methods have spin only where it found one. In a bond or a structure the slab's atoms are marked (s) and the layer's (l), and z is from the slab's highest atom under the layer alone. Atoms count as bonded within 1.22 times the sum of their covalent radii plus 0.1 Å, and hollows of different stacking aren't told apart. Wavenumbers are with the slab held still, so by the reduced mass the stretch of a bond to one of its atoms is too low, by up to about half where that atom is much the lighter. The layer is held still too, so the stretch of a heavy atom's bond to one of its light atoms can be several times too low. The layer's copies are spectators, and whatever the equation names is added to them. Every structure has that same count, which stay whole on the slab but are arranged anew, and its energy is taken against the layer alone, as its own search arranged it, which needn't be the lowest way. What is added can squeeze the spectators into the rest of a small cell, which can cost more than on a wide face at this coverage. Only a metal atom that is added, bare or in a complex, may bond to spectators, and not if one of its ligands is their like. Any other bond to one counts as another species, and so as another step. Whether such a layer would form, or last at a process's temperature, isn't tested here.", "the_layer_alone_in_rev-vdW-DF2": {"copies_by_their_bonds": {"N to 3 Ru": 6}}, "known_errors": ["Against 9 binding energies of H, O and small molecules on Ru, Rh and Ir, derived from measurements, the mean absolute error was 0.33 eV (29% of the mean size) in rev-vdW-DF2, 0.49 (43%) in r²SCAN+rVV10, 0.33 (29%) in optB88-vdW and 0.29 (25%) in RPBE. In rev-vdW-DF2, all of them were too strong. RPBE's error is mostly that of NH₃ and two alkanes, which it binds too weakly or not at all. In rev-vdW-DF2, 7 differences between them of over 0.2 eV (0.61 on average) were 25% off, and 100% had the right sign. So rev-vdW-DF2 missed our pass mark (0.2 eV and 25%, with differences under 50% off and 85% right in sign). Trends between faces are barely tested. No measured case had a halogen, a precursor or a large ligand, or was on Mo or a compound.", "In all 26 whole reactions that were checked against tabulated enthalpies (of metal halides, carbonyls and RuO₄), all four methods put the way from the gaseous precursor to the film too far uphill, by a mean 1.6 to 1.9 eV a molecule (47% to 57% of the mean size). Their spread doesn't show this error, and how it's shared among the steps is unknown.", "That check is of clean faces. Among spectators only two values were checked, water's binding among O on Ru and CO's barrier to burning among O on Rh (with 0.44 of a layer, against the measured 0.5), and the mean absolute error was 0.18 eV (20% of the mean size) in rev-vdW-DF2, 0.33 (37%) in r²SCAN+rVV10, 0.18 (21%) in optB88-vdW and 0.27 (30%) in RPBE. These are too few for a pass.", "A lower arrangement may exist. A fragment that is no step's reactant has seldom had such a start.", "Of 161 random states and tops on covered faces, a search twice as long from another seed found one lower by over 0.1 eV for 29 (18%), by 1.12 eV at most, and only a higher one for 25. It found one for 1 of the 2 that had none.", "In 14 random cases with no spin in the narrower cells, VASP's r²SCAN+rVV10 gave the saddles' heights over their two ends within 0.008 eV of this program's on average (1.0% of their mean size), and 0.04 eV at worst."], "search": "The learned potential PET-MAD relaxed 56 starts, and then 32 changes to the lowest. The starts brought the free molecule down onto the layer or into a hole in it, or took its poses from the clean face, so a lower form may lie behind a barrier. Another learned potential relaxed the lowest again. DFT relaxed 6 of the proposed structures. The given state is from one that was taken from the path of a step.", "reaction": "Ru(chd)(CO)3(g) → Ru(chd)(CO)3*", "its_energy_eV": {"covered": {"rev-vdW-DF2": -3.24, "r²SCAN+rVV10": -3.79, "optB88-vdW": -3.0, "RPBE": -0.54, "range": "3.25 eV, 123% of their mean size (0.79 eV without RPBE)", "signs": "agree"}, "clean": {"rev-vdW-DF2": -3.74, "r²SCAN+rVV10": -4.39, "optB88-vdW": -3.45, "RPBE": -1.2}}, "rise_from_the_clean_face_eV": {"rev-vdW-DF2": 0.49, "r²SCAN+rVV10": 0.6, "optB88-vdW": 0.45, "RPBE": 0.65, "range": "0.20 eV, 37% of their mean size (0.15 eV without RPBE)", "signs": "agree"}, "entrance": "PET-MAD pressed the molecule through the layer onto the slab and lifted it off in several ways, and DFT relaxed only the highest point of the lowest one or two, with the height of its centre held and springs that keep its bonds from stretching far, which can raise it. A point whose layer then moved by over 0.8 Å is passed over, so the easiest way in may be lower. It lay 3.8 Å from the slab, and at -0.43 eV against the free molecule in rev-vdW-DF2. So no clear barrier over the gas was seen, but the potential may hide one further in.", "in_rev-vdW-DF2": {"bonded": "Ru to 3 Ru; C to 3 Ru (×3); O to 1 Ru (×3)", "bonded_on_the_clean_face": "Ru to 3 Ru; C to 3 Ru (×3); O to 1 Ru (×3)", "bonds_to_the_slab_Å": {"Ru1–Ru(s)": [2.66, 2.74, 2.9], "C16–Ru(s)": [2.03, 2.21, 2.29], "O17–Ru(s)": [2.31], "C18–Ru(s)": [2.08, 2.29, 2.32], "O19–Ru(s)": [2.21], "C20–Ru(s)": [2.15, 2.19, 2.24], "O21–Ru(s)": [2.21]}, "own_bonds_Å": {"Ru1–C2": 2.18, "Ru1–C4": 2.16, "C2–C4": 1.43, "Ru1–C6": 2.21, "C4–C6": 1.43, "C6–C8": 1.51, "C8–C11": 1.54, "Ru1–C14": 2.28, "C2–C14": 1.42, "C11–C14": 1.51, "Ru1–C16": 2.29, "C16–O17": 1.25, "Ru1–C18": 2.03, "C18–O19": 1.25, "Ru1–C20": 2.03, "C20–O21": 1.25}, "bader_charge_e": -1.43, "bader_charges_e": {"Ru1": 0.66, "C2": -0.09, "C4": -0.1, "C6": -0.08, "C8": 0.06, "C11": 0.06, "C14": -0.1, "C16": 0.41, "O17": -1.09, "C18": 0.41, "O19": -1.09, "C20": 0.4, "O21": -1.08}, "work_function_eV": {"the_layer_alone": 4.18, "with_it": 3.93}, "wavenumbers_cm-1": "55 64 72 106 121 142 149 174 178 204 239 256 263 288 297 307 335 360 364 384 394 428 438 458 461 527 535 550 611 778 816 830 844 876 897 945 983 1003 1005 1056 1110 1128 1172 1217 1253 1304 1324 1394 1404 1409 1414 1417 1426 1445 1454 2901 2915 2976 2993 3044 3048 3091 3101", "to_the_nearest_spectators_Å": ["C20–N(l) 3.00", "O17–N(l) 3.55", "O17–N(l) 3.56"], "structure_Å": "Ru1 0.00 0.00 2.19; C2 -1.09 -0.59 3.99; H3 -1.78 -1.43 3.90; C4 0.31 -0.80 4.17; H5 0.73 -1.81 4.24; C6 1.11 0.38 4.06; H7 2.19 0.23 3.99; C8 0.66 1.67 4.71; H9 0.94 1.64 5.78; H10 1.21 2.52 4.26; C11 -0.86 1.88 4.54; H12 -1.05 2.84 4.04; H13 -1.36 1.93 5.53; C14 -1.48 0.76 3.75; H15 -2.49 0.92 3.37; C16 -1.00 -1.91 1.42; O17 -0.97 -2.96 2.09; C18 0.13 1.91 1.51; O19 0.22 3.05 2.02; C20 1.80 -0.65 1.51; O21 2.81 -1.17 2.04; Ru(s) 0.50 -1.30 -0.08; Ru(s) -0.96 1.17 -0.10; Ru(s) 1.78 1.07 0.16; Ru(s) -0.90 -3.60 -0.13; Ru(s) -2.24 -1.20 -0.01; Ru(s) 0.43 3.52 -0.13; Ru(s) 3.19 -1.29 -0.13; N(l) 3.28 1.95 1.23; N(l) 1.71 -5.10 1.16; N(l) -3.60 -5.15 1.09"}, "run_times": ["a search for a fragment's layers with the learned potential PET-MAD (162 atoms): 2,599 s on 16 vCPUs (AMD EPYC).", "anneals by molecular dynamics, and relaxations with a learned potential, and not DFT (112 atoms): 93 s on one shared H100.", "relaxations with a learned potential, and not DFT, 2 runs (112 to 133 atoms): 1 to 2 s each on one shared H100.", "rev-vdW-DF2 relaxation of a slab in our DFT code, 10 runs (112 to 133 atoms): 84 to 983 s each on 16 vCPUs (AMD EPYC, Intel Xeon).", "rev-vdW-DF2 single point on a slab in our DFT code, with a search for lower electronic states, 5 runs (112 atoms): 53 to 1,368 s each on 16 vCPUs (AMD EPYC).", "a search for a fragment's poses with the learned potential PET-MAD (121 atoms): 662 s on 16 vCPUs (AMD EPYC).", "a search for a fragment's poses among spectators with the learned potential PET-MAD (133 atoms): 1,433 s on 16 vCPUs (AMD EPYC).", "r²SCAN+rVV10 single point on a slab in our DFT code, with a search for lower electronic states, 4 runs (112 to 133 atoms): 317 to 1,251 s each on 16 vCPUs (AMD EPYC, Intel Xeon).", "optB88-vdW single point on a slab in our DFT code, with a search for lower electronic states, 4 runs (112 to 133 atoms): 142 to 381 s each on 16 vCPUs (AMD EPYC, Intel Xeon).", "RPBE single point on a slab in our DFT code, with a search for lower electronic states, 4 runs (112 to 133 atoms): 80 to 455 s each on 16 vCPUs (AMD EPYC, Intel Xeon).", "a run of our DFT code that needed more memory, 2 runs (133 atoms): 324 to 325 s each on 16 vCPUs (AMD EPYC).", "rev-vdW-DF2 single point on a slab in our DFT code, with a search for lower electronic states, 2 runs (133 atoms): 1,165 to 1,311 s each on 32 vCPUs (Intel Xeon).", "rev-vdW-DF2 force constants of an adsorbate by finite differences in our DFT code, 4 runs (133 atoms): 1,314 to 5,388 s each on 16 vCPUs (AMD EPYC, Intel Xeon).", "rev-vdW-DF2 relaxation with a molecule's height held in our DFT code, with the learned potential PET-MAD choosing the steps, 2 runs (133 atoms): 728 to 2,051 s each on 16 vCPUs (AMD EPYC, Intel Xeon)."]}